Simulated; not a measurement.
{"formula": "Pb5Ti5O14", "space_group": "P1", "property": "point defect", "of": {"defect": "S on O's site", "site": ["O", "1a", 0.4219, 0.7766, 0.8882]}, "method": {"name": "r²SCAN supercell at one k-point, searched from several starting structures in PBEsol, corrected for its size, and set against HSE06's band edges", "program": "VASP 6.6.1, with our DFT code for the band edges and the permittivity, and pydefect 0.10.1 for the correction"}, "notes": ["Charges from +4 to −2 were calculated, in a supercell of 72 atoms whose images lie 9.8 Å apart. There, at one mean-value k-point, away from Γ, VASP relaxed 23 defect structures with PBEsol, and then, with r²SCAN, the best at each charge that the defect held. A relaxation stops, often at its first step in the second functional, once it is predicted to gain under 4 meV more in the first or 8 meV in the second, and that gain is counted. One that runs out of steps may have up to 50 meV left. The size correction (after Kumagai and Oba) uses a static permittivity of 18 to 66 by axis. Of three sites it is on the one that is lowest at a charge of 0, by 0.74 and 0.96 eV in PBEsol. Its other charges were started only there, and on another site its levels may differ. Of the 14 sites that O has, only three were calculated.", "An electron that might trap itself beside it wasn't sought. Only the nearest neighbours are listed, so longer bonds may be left out."], "caution": "Some of these results are doubtful; see the notes after them.", "values": {"stable_charges": null, "transition_levels": null, "formation_energy_with_fermi_level_at_valence_band_top_eV": null, "formation_energy_with_fermi_level_in_mid_gap_eV": null}, "structure": {"cell": {"a": 6.003, "b": 7.093, "c": 8.505, "alpha": 77.42, "beta": 72.6, "gamma": 82.58}, "sites": [["Pb", "1a", 0, 0, 0], ["Pb", "1a", 0.1799, 0.8269, 0.6375], ["Pb", "1a", 0.4112, 0.6271, 0.2199], ["Pb", "1a", 0.6113, 0.429, 0.8156], ["Pb", "1a", 0.8039, 0.2216, 0.4088], ["Ti", "1a", 0.0509, 0.5223, 0.0145], ["Ti", "1a", 0.226, 0.3504, 0.602], ["Ti", "1a", 0.4351, 0.1352, 0.2098], ["Ti", "1a", 0.6155, 0.9598, 0.7982], ["Ti", "1a", 0.8335, 0.7419, 0.4054], ["O", "1a", -0.0089, 0.2037, 0.6751], ["O", "1a", -0.0026, 0.6831, 0.1817], ["O", "1a", 0.0916, 0.5857, 0.4852], ["O", "1a", 0.1903, 0.4918, 0.7851], ["O", "1a", 0.2039, 0.9879, 0.285], ["O", "1a", 0.3009, 0.3761, 0.0868], ["O", "1a", 0.3989, 0.2881, 0.3832], ["O", "1a", 0.4219, 0.7766, 0.8882], ["O", "1a", 0.4803, 0.1863, 0.6861], ["O", "1a", 0.6016, 0.0802, 0.9836], ["O", "1a", 0.6103, 0.5847, 0.4809], ["O", "1a", 0.6917, 0.9776, 0.2868], ["O", "1a", 0.7962, 0.8851, 0.5879], ["O", "1a", 0.7973, 0.3976, 0.0805]], "relaxed_in": "r²SCAN", "starting_structure": "a calculated one from the Alexandria database"}, "ground_state": {"method": "r²SCAN", "program": "our DFT code", "energy_above_hull_meV_per_atom": 104, "magnetic_order": "none"}, "notes_on_the_results": {"notes": ["The band edges are HSE06's, by our DFT code, 1.4 eV apart. Aligned by the mean electrostatic potential, HSE06's valence-band top lies 0.13 eV below r²SCAN's, and its conduction-band bottom 0.55 eV above r²SCAN's, whose gap is 0.70 eV with the supercell's settings. These values leave out spin–orbit coupling, which widens the ground state's gap by 0.06 eV. Unless it is said below, a deep level stays put while those edges move, so its depth changes by that edge's shift.", "The defect's levels aren't settled, since not every starting structure settled in the search for a distortion that traps a hole there.", "What follows is what came out all the same, and none of it is settled. As the Fermi level rises through the gap, the defect's charge goes from +4 to +2, then 0. (+4/+2) lies 0.42 eV above the valence-band top and 0.96 eV below the conduction-band bottom. It takes more than one electron at once, but there the charge +3 lies 0.07 eV higher, so near that a negative U isn't shown. (+2/0) isn't settled: at a charge of +1, its electron might trap itself in so polar a crystal, and no distortion that would trap it was calculated. Whatever that state's energy, the charges +2 and 0 cross 0.56 eV above the valence-band top and 0.82 eV below the conduction-band bottom. The charge of 0 may not be stable at all, since the state at a charge of +1 may lie lower.", "At a charge of 0, it has 1 Ti at 2.27 Å, where O had 1 Ti at 1.75 Å. At a charge of +2, it has 1 Ti at 2.31 Å, where O had 1 Ti at 1.75 Å. At a charge of +4, it has 2 Ti at 2.36 to 2.84 Å and 3 Pb at 2.84 to 2.87 Å, where O had 2 Ti at 1.75 to 2.85 Å and 3 Pb at 2.70 to 2.86 Å.", "Formation energy, not settled: 1.62 eV with the Fermi level in mid-gap (−0.35 eV at the valence-band top and 1.62 eV at the conduction-band bottom), under the conditions of growth that favour the defect most, with chemical potentials, counted from the elements at 0 K, of −1.33 eV for S and −2.70 eV for O, in equilibrium with solid PbTiO₃ from the Materials Project, solid PbTi₃O₇ from the Materials Project and solid PbS from the Materials Project. Where the energy is below zero, the defect would form until it had moved the Fermi level. These energies put the crystal 104 meV per atom above its competing phases of other formulas, so it is taken as level with them, which narrows the chemical potentials' range or fixes them.", "At a charge of +4 the defect can capture an electron from the conduction-band bottom, which frees 0.89 eV. Its luminescence isn't settled, since with the atoms held the charge of +3 didn't stay on the defect, so these numbers are only for information. The atoms then move, by 3.9 amu^½ Å in mass-weighted distance, and give 0.30 eV to phonons, so the emission peaks at 0.59 eV. Of that relaxation, 0.10 eV is the correction for the cell's size, mostly for the ions' polarisation beyond it. The motion and its forces are only those within the cell. By the forces that set off that motion, the phonons' mean energy is 27 meV, and so the Huang–Rhys factor is 11. That makes the band 0.21 eV wide at half its height in the cold, and 0.31 eV at 300 K. The two states' parabolas cross 0.29 eV up, which is the classical barrier to capture without light. Any error in HSE06's gap passes into these energies. This capture is at the level (+4/+3), 0.49 eV above the valence-band top and 0.89 eV below the conduction-band bottom. That isn't among the levels above, since the state at a charge of +3 misses being stable by 0.07 eV where it comes nearest. In that state, with one unpaired electron and 45% of the atoms' spin on two Ti, it has 1 Ti at 2.35 Å and 1 Pb at 2.83 Å, where O had 1 Ti at 1.75 Å and 1 Pb at 2.70 Å.", "Not every starting structure settled in the search for a distortion that traps a hole at a charge of 0, so a lower state at a charge of +1 may have been missed.", "These further numbers aren't settled. A state at a charge of +1 isn't counted, since a carrier might trap itself more deeply. If it is counted, then by r²SCAN's own states, at +4, +3, +2, +1 and 0, the metastable (+2/+1) lies 0.63 eV above the valence-band top.", "The remaining notes are on the crystal's structure and ground state.", "At its size, the gap in r²SCAN is typically 20 to 40% too narrow, by our tests, and can be under half the real one."], "on_the_method": {"known_error": "This sort of defect wasn't checked systematically, but donors' levels deeper than 0.1 eV were 0.4 eV from measured ones on average, and anion vacancies' 0.6 eV; formation energies were 0.5 eV off for Schottky and Frenkel pairs, nearly all in halides, and a like calculation of neutral oxygen vacancies was 0.8 eV off."}}, "run_times": {"this_property": ["Our DFT code, r²SCAN single point (24 atoms, 32 k-points): 29 s on 4 vCPUs (AMD EPYC).", "Our DFT code, r²SCAN single point (24 atoms, 120 k-points): 26 s on 16 vCPUs (AMD EPYC).", "Our DFT code, HSE06 single point with band energies (24 atoms, 48 k-points, bands at 6 k-points): 5.8 min on 32 vCPUs (AMD EPYC).", "Our DFT code, r²SCAN single point with band energies (24 atoms, 60 k-points, bands at 4 k-points): 18 s on 16 vCPUs (AMD EPYC).", "Our DFT code, r²SCAN DFPT Γ-point phonons, permittivity and Born charges with their ground state (24 atoms, 75 k-points, further k-points of its own for the field's response): 4.3 min on 16 vCPUs (AMD EPYC).", "pydefect, finite-size charge corrections, 24 runs: 2 to 4 s each on 4 vCPUs, summing to 56 s.", "Its runs, timed or not, include those on the perfect crystal, and any on an element, but not those behind its hull of competing phases."]}}